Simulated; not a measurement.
{"formula": "Ba2YTaO6", "space_group": "Fm-3m", "property": "point defect", "of": {"defect": "Ba on Y's site"}, "method": {"name": "HSE06 supercell at one k-point, with the atoms held where r²SCAN left them after a search in PBEsol, and corrected for its size", "program": "VASP 6.6.1, with our DFT code for the band gap and the permittivities, and pydefect 0.10.1 for the correction", "known_error": "This sort of defect wasn't checked systematically, but donors' levels deeper than 0.1 eV were 0.3 eV from measured ones on average, and anion vacancies' 0.5 eV; it binds localised holes less deeply than our study in r²SCAN, by up to 2 eV in the widest gaps."}, "notes": ["This Ba has no valence electron left to give once the defect's charge is −1, so at +3 the further holes are on the host's atoms. Only the nearest neighbours are listed, so longer bonds may be left out.", "In such a compound of Ta, HSE06's gap may be too wide as well as too narrow, and the levels' depths err with it.", "The remaining notes are on the crystal's structure and ground state.", "In a wide-gap oxide of Ti, V, Nb, Ta, Mo or W, the gap in r²SCAN is typically 0 to 15% below the measured edge of absorption, by our tests."], "caution": "Some of these results are doubtful; see the notes after them.", "structure": {"cell": {"a": 8.458}, "sites": [["Ba", "8c", 0.25, 0.25, 0.25], ["Y", "4a", 0, 0, 0], ["Ta", "4b", 0.5, 0.5, 0.5], ["O", "24e", 0.2643, 0, 0]], "relaxed_in": "r²SCAN", "starting_structure": "a calculated one from the Materials Project"}, "values": {"host_band_gap_eV": 4.96, "stable_charges": null, "transition_levels": [{"charges": "+3/-1", "above_valence_band_eV": null, "below_conduction_band_eV": null}]}, "ground_state": {"method": "r²SCAN", "program": "our DFT code", "energy_above_hull_meV_per_atom": 0, "magnetic_order": "none"}, "notes_on_the_results": {"notes": ["The perfect crystal gains by a distortion that a defect or a carrier set off in another calculation, so it is probably unstable at 0 K, and these numbers are for the undistorted form.", "Charges from +3 to −1 were calculated, in a supercell of 60 atoms whose images lie 10.4 Å apart. There, at one mean-value k-point, away from Γ, VASP relaxed 19 defect structures with PBEsol, and then, with r²SCAN, the best at each charge that the defect held. A relaxation stops, often at its first step in the second functional, once it is predicted to gain under 4 meV more in the first or 8 meV in the second, and that gain is counted. One that runs out of steps may have up to 50 meV left. The size correction (after Kumagai and Oba) uses a static permittivity of 44.", "VASP then ran HSE06 on five of the defect's structures and on the perfect cell, with the atoms held. Those are the states that were stable in r²SCAN or might become so, and the hybrid hasn't tested any other charge. The valence-band top is the perfect cell's highest level, moved by r²SCAN's step from its k-point to the true top, and the gap of 5.0 eV is HSE06's by our DFT code. These values leave out spin–orbit coupling, which narrows the ground state's gap by 0.07 eV.", "As the Fermi level rises through the gap, the defect's charge seems to go from +3 to −1. (+3/−1) isn't settled: at a charge of +2, its electron might trap itself in so polar a crystal, and no distortion that would trap it was calculated. Whatever that state's energy, the charges +3 and +1 cross 1.25 eV above the valence-band top and 3.71 eV below the conduction-band bottom. The charge of −1 may not be stable at all, since the state at a charge of +2 may lie lower.", "Counting from the valence-band top, the study from r²SCAN's energies, in the same gap, has (+3/0) unsettled at 0.80 eV; (0/−1) at 1.11 eV. That study's energy at a charge of 0 isn't plain r²SCAN's, whose self-interaction tends to spread a carrier. The trapped hole's energy is taken from its orbital, as calculated in the same structure without that carrier.", "At a charge of −1, it has 6 O at 2.45 to 2.48 Å, where Y had 6 O at 2.24 Å. At a charge of +3, it has 6 O at 2.45 to 2.73 Å, where Y had 6 O at 2.24 Å, and lies 0.6 Å off the site, and 2 O atoms have moved 1.5 to 1.7 Å off their sites, and two O have formed a bond of 1.49 Å.", "At a charge of +3, HSE06 leaves a force of 1.0 eV/Å, net of any in the perfect cell, on an atom, so that state might gain up to some tenths of an eV by relaxing. With self-interaction taken out, the study in r²SCAN traps a hole 1.11 eV from the valence-band top, at a charge of 0. Methods can differ by half an eV or more on such a carrier, even on one structure.", "These further numbers aren't settled. By HSE06's own states, at +3, +1, 0 and −1, (+3/−1) lies 0.93 eV above the valence-band top.", "Another form of this crystal is 1 meV per atom lower, so this one may be unstable to a distortion that this supercell can't hold."]}, "run_times": {"this_property": ["Our DFT code, HSE06 single point (10 atoms, 4×4×4 k-mesh): 15 s on 16 vCPUs (AMD EPYC).", "Our DFT code, r²SCAN single point with band energies (10 atoms, 5×5×5 k-mesh, bands at 4 k-points): 6 s on 4 vCPUs (AMD EPYC).", "Our DFT code, r²SCAN DFPT Γ-point phonons, permittivity and Born charges with their ground state (10 atoms, 4×4×4 k-mesh, further k-points of its own for the field's response): 40 s on 4 vCPUs (Intel Xeon).", "pydefect, finite-size charge corrections, 31 runs: 2 to 4 s each on 4 vCPUs, summing to 70 s.", "Its runs, timed or not, include those on the perfect crystal, and the semilocal search for the defect's structures."]}}